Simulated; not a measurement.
{"step": "Al(CH3)2Cl* → Al(CH3)Cl* + CH3*", "face": "Ni₂Al₃(10-11)", "about": "Part of a network of reactions for the thermal atomic layer deposition of Ni2Al3 on itself. The slab was cut from the crystal at rev-vdW-DF2's lattice (a = 4.023, c = 4.895 Å), and is 8.5 Å thick, with its lowest 56% of atoms held and Al outermost. In rev-vdW-DF2 it had the lowest surface energy of 27 endings of 9 low-index faces that aren't polar, each in its smallest cell, at chemical potentials midway between those of the film's equilibria with its two neighbouring solids. In rev-vdW-DF2's tests of this slab with Cl, CO and an adatom, a finer k-mesh than the energies' moved an energy of adsorption by up to 0.01 eV (0.9%), a wider cell (where the site was the same) by 0.01 eV (0.9%), and more held layers by 0.04 eV (2.9%), where the percentages are of those energies' mean size.", "method": "Plane-wave PAW DFT in our DFT code. rev-vdW-DF2 made the structures and vibrations, from starts that learned potentials proposed, and r²SCAN+rVV10, optB88-vdW and RPBE are single points on those structures. optB88-vdW is close kin to rev-vdW-DF2, so their agreement shows little, and RPBE has no dispersion, so it binds large fragments too weakly. A star marks what is adsorbed. Each fragment is alone in its cell on a clean face, where a film that grows is crowded and rough. Energies are electronic, with no zero-point energy unless they say so. The slab is Al60Ni30, with its lowest 50 atoms held, in a cell of 1.21 nm² by 27.5 Å, with a dipole correction. Its k-mesh is 2×2 shifted for structures and 3×3 for energies, which are extrapolated from a Gaussian smearing of 0.2 eV. Each energy had a search for lower electronic states. rev-vdW-DF2's also tested for a magnet, and the other methods have spin only where it found one. Wavenumbers are with the slab held still, so by the reduced mass the stretch of a bond to one of its atoms is too low, by up to about half where that atom is much the lighter. Reactants and products are each at their lowest found, and apart, from runs that aren't among those timed here. For a metal complex that any cycle doses, a whole silane, H2, O2, O3 and N2O, that is only among the forms in which it lands from the gas. Free molecules and solids were relaxed in rev-vdW-DF2 too, in cells and meshes of their own, and each method has one cutoff for them and the slab. Atoms count as bonded within 1.22 times the sum of their covalent radii plus 0.1 Å, and hollows of different stacking aren't told apart.", "search": "The learned potential PET-MAD began 18 scans and 40 guesses with the bonds half made, and refined the lowest, which it also tried at 24 other places. Another learned potential climbed from 32 copies of the lowest tops. DFT tried 4 of the lowest paths, and a lower one may exist. Moves between sites and conformers are taken to be faster than the step. One calculator jumped between all these structures, which is the likely cause of any warning on its trajectory's energy.", "known_errors": ["Against 15 barriers of small molecules on Ru, Rh, Ir and NiAl, derived from measurements (three are those of functionals that match molecular beams, one of them RPBE), the mean absolute error was 0.41 eV (46% of the mean size) in rev-vdW-DF2, 0.50 (55%) in r²SCAN+rVV10, 0.35 (39%) in optB88-vdW and 0.16 (18%) in RPBE. On average rev-vdW-DF2 put the 7 from the gas 0.56 eV (77%) too low, the 5 splittings on the surface 0.29 eV (31%) too low and the 3 recombinations 0.28 eV (22%) too high. In rev-vdW-DF2, 29 differences between them of over 0.2 eV (0.87 on average) were 58% off, and 86% had the right sign. So rev-vdW-DF2 missed our pass mark (0.2 eV and 25%, with differences under 50% off and 85% right in sign). RPBE met it. Trends between faces are barely tested. No measured case had a halogen, a precursor or a large ligand, or was on Mo or a silicide.", "In all 26 whole reactions that were checked against tabulated enthalpies (of metal halides, carbonyls and RuO₄), all four methods put the way from the gaseous precursor to the film too far uphill, by a mean 1.6 to 1.9 eV a molecule (47% to 57% of the mean size). Their spread doesn't show this error, and how it's shared among the steps is unknown.", "A random 162 steps were searched again on PET-MAD alone, about three times as hard and from another seed. In rev-vdW-DF2 its top was over 0.1 eV lower (about 14% of a typical barrier) in 24, and that much higher in 11. Only 10 of the lower ones were converged saddles that lead to the products, and those were at most 0.5 eV lower.", "As a test of the program alone, VASP made r²SCAN+rVV10 single points on the same structures for 1099 steps of smaller fragments without spin. Its barriers differed from our DFT code's by a mean 0.004 eV (0.6% of their mean size), and by at most 0.03."], "outcome": "The top is a saddle that was converged on DFT's forces, with a negative curvature along its mode. DFT relaxations from its two sides gave the structures before and after it. Those could stop at 0.05 eV/Å, so either may be a shelf and no true minimum.", "top_above_the_reactants_eV": {"r²SCAN+rVV10": 0.25, "RPBE": 0.26}, "top_above_the_free_molecule_eV": {"r²SCAN+rVV10": -1.59, "optB88-vdW": -1.53, "RPBE": -0.67, "signs": "agree"}, "reaction_energy_eV": {"rev-vdW-DF2": -0.25, "r²SCAN+rVV10": -0.2, "optB88-vdW": -0.27, "RPBE": -0.36, "range": "0.16 eV, 59% of their mean size (0.07 eV without RPBE)", "signs": "agree"}, "rates": {"about": "By transition-state theory, at kT/h over the highest in free energy of the top and the two sides, with no tunnelling, diffusion or count of equivalent paths. Where two fragments meet, a constant is per site, and is to be multiplied by both coverages. The adsorbate's atoms vibrate harmonically on a rigid slab, with imaginary modes and those under 50 cm⁻¹ raised to that, which understates the entropy of what is loosely bound.", "°C": [200, 300, 400], "forward": {"rev-vdW-DF2_zero_point_change_to_the_top_eV": -0.01, "rev-vdW-DF2_prefactor_over_the_top_at_300_°C_per_s": "5.8e+12", "log10_rate_constant_per_s": {"rev-vdW-DF2": [10.4, 10.8, 11.1], "r²SCAN+rVV10": [10.2, 10.7, 11.0], "optB88-vdW": [10.5, 10.9, 11.2], "RPBE": [10.1, 10.6, 10.9], "range": [0.4, 0.3, 0.3], "range_without_RPBE": [0.3, 0.2, 0.2]}}, "backward": {"rev-vdW-DF2_zero_point_change_to_the_top_eV": -0.01, "rev-vdW-DF2_prefactor_over_the_top_at_300_°C_per_s": "6.8e+11", "log10_rate_constant_per_s": {"rev-vdW-DF2": [6.8, 7.7, 8.3], "r²SCAN+rVV10": [7.1, 7.9, 8.5], "optB88-vdW": [6.7, 7.6, 8.2], "RPBE": [5.3, 6.5, 7.3], "range": [1.8, 1.4, 1.2], "range_without_RPBE": [0.4, 0.3, 0.3]}}, "from_the_gas": {"about": "Of an ideal gas that is trapped at every collision, and then either leaves or takes this step, on 15 sites a nm².", "collisions_per_site_and_s_at_10_Pa": [8400.0, 7600.0, 7000.0], "log10_chance_per_collision": {"rev-vdW-DF2": [0.0, 0.0, 0.0], "r²SCAN+rVV10": [0.0, 0.0, 0.0], "optB88-vdW": [0.0, 0.0, 0.0], "RPBE": [0.0, -0.2, -0.5], "range": [0.0, 0.2, 0.5], "range_without_RPBE": [0.0, 0.0, 0.0]}}}, "in_rev-vdW-DF2": {"apart": {"Al(CH3)2Cl*": "Al to 2 Al; C to 1 Al; Cl to 1 Al", "Al(CH3)Cl*": "Al to 2 Al; Cl to 1 Al", "CH3*": "C to 1 Al"}, "along_the_path": {"before": {"eV_against_the_top_on_the_structures_mesh": -0.07, "parting_Al1–C2_Å": 2.17, "bonded": "Al to 2 Al; C to 1 Al; Cl to 1 Al"}, "top": {"eV_against_the_top_on_the_structures_mesh": 0.0, "parting_Al1–C2_Å": 2.73, "bonded": "Al to 1 Al; C to 1 Al; Cl to 1 Al"}, "after": {"eV_against_the_top_on_the_structures_mesh": -0.33, "parting_Al1–C2_Å": 4.53, "bonded": "Al to 4 Al; C to 1 Al; Cl to 1 Al"}}, "at_the_top": {"bonds_to_the_slab_Å": {"Al1–Al(s)": [2.52], "C2–Al(s)": [2.04], "Cl10–Al(s)": [2.42]}, "own_bonds_Å": {"Al1–C6": 1.96, "Al1–Cl10": 2.35}, "bader_charge_e": -1.35, "bader_charges_e": {"Al1": 1.03, "C2": -0.75, "C6": -0.72, "Cl10": -0.89}, "work_function_eV": {"clean": 3.87, "with_it": 3.85}, "largest_move_of_a_slab_atom_Å": 0.38, "wavenumbers_cm-1": "38i 60 74 92 108 114 132 165 170 176 216 297 419 515 609 622 635 652 1169 1172 1389 1394 1398 1404 2873 2914 2932 2970 3007 3017", "structure_Å": "Al1 0.00 0.00 2.42; C2 -2.70 -0.36 2.30; H3 -2.16 -1.19 2.80; H4 -2.58 0.56 2.89; H5 -3.77 -0.65 2.41; C6 0.06 0.59 4.29; H7 1.10 0.63 4.64; H8 -0.37 1.60 4.41; H9 -0.49 -0.10 4.95; Cl10 0.55 -2.28 2.45; Al(s) 0.17 0.60 -0.01; Al(s) -2.49 -0.15 0.28; Al(s) 0.95 -2.08 0.08"}}, "run_times": ["a search for a fragment's poses with the learned potential PET-MAD (100 atoms): 1,161 s on 16 vCPUs (Intel Xeon).", "a search for a step's saddles with the learned potential PET-MAD (100 atoms): 669 s on 16 vCPUs (AMD EPYC).", "rev-vdW-DF2 search for a saddle and its ends in our DFT code, with the learned potential PET-MAD choosing the steps, 2 runs (100 atoms): 409 to 1,668 s each on 16 vCPUs (AMD EPYC, Intel Xeon).", "rev-vdW-DF2 relaxation of a slab in our DFT code (90 atoms): 31 s on 16 vCPUs (AMD EPYC).", "rev-vdW-DF2 single point on a slab in our DFT code, with a search for lower electronic states, 3 runs (90 to 100 atoms): 22 to 587 s each on 16 vCPUs (AMD EPYC, Intel Xeon).", "r²SCAN+rVV10 single point on a slab in our DFT code, with a search for lower electronic states, 2 runs (90 to 100 atoms): 192 to 209 s each on 16 vCPUs (AMD EPYC, Intel Xeon).", "optB88-vdW single point on a slab in our DFT code, with a search for lower electronic states, 2 runs (90 to 100 atoms): 123 to 159 s each on 16 vCPUs (Intel Xeon).", "RPBE single point on a slab in our DFT code, with a search for lower electronic states, 2 runs (90 to 100 atoms): 110 to 205 s each on 16 vCPUs (Intel Xeon).", "searches for saddles and their ends with a learned potential, and not DFT (100 atoms): 10 s on one shared H100.", "rev-vdW-DF2 force constants of an adsorbate by finite differences in our DFT code, 2 runs (100 atoms): 1,145 to 1,802 s each on 16 vCPUs (Intel Xeon)."]}